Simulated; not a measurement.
{"formula": "BaPdSi", "space_group": "P2_13", "property": "surface energy and work function", "of": {"face": "(1 1 0)", "termination": "Ba, with BaPdSi at 1.07 Å beneath it as cut"}, "method": {"name": "r²SCAN on a slab", "program": "dft", "known_error": "In our r²SCAN tests, work functions were 0.2 eV too low on average and up to 0.7 (37 faces of 16 crystals), and five elements' mean surface energies within 21% of measurement; compounds' are untested."}, "notes": ["The surface stress is rough: in our test on one face of a metal, it went from 0.8 to 1.9 N/m with the mesh and the thickness.", "The cut breaks 12.6 Ba–Si (3.38 to 3.52 Å), 6.3 Ba–Pd (3.45 Å) and 3.1 Pd–Si (2.40 Å) bonds per nm², for the two new faces together.", "The slab is bare and stoichiometric. A learned potential (PET-OMat) chose its cut and starting positions, from which r²SCAN relaxed it. A reconstruction may have been missed, and no other thickness was tried."], "caution": "The crystal's structure or ground state is in some doubt; see the notes after the results.", "values": {"surface_energy_J_per_m2": 0.88, "work_function_eV": 2.16, "tensile_surface_stress_averaged_over_directions_N_per_m": 0.4, "outer_atoms_move_out_from_slab_middle_A": {"Ba": -0.17}}, "structure": {"cell": {"a": 6.702}, "sites": [["Ba", "4a", 0.1132, 0.1132, 0.1132], ["Pd", "4a", 0.845, 0.845, 0.845], ["Si", "4a", 0.4047, 0.4047, 0.4047]], "relaxed_in": "r²SCAN", "starting_structure": "a calculated one from the Materials Project", "slab": {"atoms": 36, "thickness_A": 14.2, "surface_cell": {"a": 6.7, "b": 9.48, "gamma": 90.0}}}, "ground_state": {"method": "r²SCAN", "program": "dft", "energy_above_hull_meV_per_atom": 0, "magnetic_order": "none"}, "notes_on_the_results": {"notes": ["The remaining notes are on the crystal's structure and ground state.", "Learned potentials relaxed some other structures of this formula and put them higher, and DFT didn't calculate them, so one may still be lower."]}, "run_times": {"this_property": ["The learned potential PET-OMat, first guess at the structure, which DFT may not use (12 atoms): 9 s on 4 vCPUs (AMD EPYC).", "The learned potential PET-OMat, screening and relaxations of candidate slabs, 3 runs (at most 112 atoms): from 58 s (1 face) to 4.3 min (8 faces) on 16 vCPUs (AMD EPYC), summing to 6.7 min.", "r²SCAN relaxation in a fixed cell, 5 runs (cell with vacuum, 5 steps): from 25 s (36 atoms, 16 k-points) to 66 s (24 atoms, 36 k-points) on 16 vCPUs (AMD EPYC), summing to 4.1 min.", "r²SCAN single point, 7 runs: from 31 s (12 atoms, 810 k-points) to 65 s (36 atoms, 54 k-points, cell with vacuum) on 16 vCPUs (AMD EPYC), summing to 5.0 min.", "r²SCAN single point (12 atoms, 612 k-points): 3.0 min on 4 vCPUs (AMD EPYC).", "Together these used 4.4 vCPU-hours.", "These runs were for 5 cuts of its faces together."]}}